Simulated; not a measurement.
{"material": "amorphous Hf₀.₆Sc₀.₄O₁.₃₁N₀.₃₃ on GaN", "family": "amorphous insulators on GaN and silicon carbide", "design": {"channel": "GaN", "host": "Hf", "guest": "Sc", "share": 0.4, "nitrogen": 0.2}, "what": "one periodic stack of amorphous Hf₀.₆Sc₀.₄O₁.₃₁N₀.₃₃ and GaN(0001), with two interfaces", "formula": "Ga120Hf25Sc17H18N135O62", "method": "Quenched from the melt with the learned potential PET-MAD, and partly relaxed in r²SCAN with the channel's inner planes held. The barriers use this stack's line-up, HSE06 edges for the channel, and dielectric-dependent PBE0 edges for the vibrating glass. The channel is two mirrored halves, whose backs are capped with hydrogen and face each other across a gap.", "check_against_measurements": {"summary": "Barriers for holes were compared with 18 photoemission values from three groups, mostly of simple oxides on GaN. A change of insulator within one group's values was 0.63 eV off, against 1.03 eV for predicting no change, but among the metal oxides alone it was hardly better than predicting no change. Barriers for electrons failed the same check (1.6 eV off, no better than no change), and oxynitrides, the interface's own dipole and the other properties are unchecked.", "properties": {"barrier for holes": {"bar": "missed, with an error in a change of 0.63 eV, where 0.5 was allowed and predicting no change gives 1.03", "least_change_taken_as_resolved": "0.65 eV"}}, "failed": {"barrier for electrons": "an error in a change of 1.63 eV, against a bar of 0.50 and 1.60 for predicting no change"}}, "known_limit": "Against 12 measured cases on GaN and SiC, ten of this method's conduction edges were within about 0.8 eV, as often high as low. MgO's was about 3 eV too low, and that of an oxide of Al and Ti 1.5 eV too high. So a change in the barrier for electrons between insulators was no better than predicting none.", "caveats": ["By our own rule, a cell is partly crystallised if its cations' strongest Bragg peak is over half a perfect crystal's. Glassy ones have 0.15 to 0.4 of it, and some lie between.", "The hybrid's gaps of these glasses can miss those of real films by about 2 eV either way. Silica's is 9.9 eV against a measured 8.9 (Afanas'ev and Stesmans, 2000), and MgO's barriers on GaN are 2.3 eV for holes and 0.1 for electrons, against a measured 1.2 and 2.8 (Supardan and colleagues, 2019)."], "against_photoemission": "This very pair wasn't compared. In the check's HfO₂ on GaN, the barrier for holes is 0.31 eV above the median of 2 series of measurements (whose values span 1.3 eV). Nitrogen moves the valence edge, and this design may miss by another amount.", "quench_ps": 13.8, "partly_crystallised": false, "strongest_bragg_peak_of_the_cations": 0.291, "barriers_ev": {"electrons": 1.71, "holes": -0.281}, "r2scan_gap_at_one_k_point_ev": 1.682, "largest_force_left_ev_angstrom": 0.07, "structure_from_learned_potential": {"lattice_angstrom": [[9.567, 5.524, 0.0], [-9.567, 5.524, 0.0], [0.0, 0.0, 46.582]], "sites_fractional": [["Ga", 0.9984, 0.4918, 0.6038], ["Ga", 0.166, 0.8227, 0.6038], ["Ga", 0.0027, 0.9975, 0.6026], ["Ga", 0.1693, 0.3323, 0.6031], ["Ga", 0.3315, 0.6601, 0.6037], ["Ga", 0.3332, 0.1641, 0.6017], ["Ga", 0.5009, 0.4971, 0.6023], ["Ga", 0.6714, 0.8339, 0.6049], ["Ga", 0.5024, 0.9978, 0.5953], ["Ga", 0.666, 0.3279, 0.6028], ["Ga", 0.8347, 0.6639, 0.602], ["Ga", 0.8392, 0.1615, 0.6012], ["N", 0.1647, 0.659, 0.5887], ["N", 0.3319, 0.9939, 0.5895], ["N", 0.1668, 0.1631, 0.5884], ["N", 0.3362, 0.4984, 0.5887], ["N", 0.5018, 0.8292, 0.59], ["N", 0.5015, 0.3297, 0.5885], ["N", 0.6676, 0.6664, 0.5892], ["N", 0.8355, 0.9927, 0.588], ["N", 0.6697, 0.1644, 0.5878], ["N", 0.8328, 0.4951, 0.5896], ["N", 0.0038, 0.8313, 0.5891], ["N", 0.0032, 0.3312, 0.5881], ["Ga", 0.166, 0.6653, 0.547], ["Ga", 0.3311, 0.999, 0.5461], ["Ga", 0.1659, 0.1664, 0.5466], ["Ga", 0.3335, 0.4994, 0.5469], ["Ga", 0.5004, 0.8304, 0.5464], ["Ga", 0.5005, 0.3334, 0.5466], ["Ga", 0.6669, 0.6669, 0.5471], ["Ga", 0.8336, 0.9984, 0.5465], ["Ga", 0.6687, 0.1683, 0.5456], ["Ga", 0.8338, 0.4996, 0.547], ["Ga", 0.0005, 0.8334, 0.5469], ["Ga", 0.0013, 0.334, 0.5466], ["N", 0.0, 0.5, 0.5328], ["N", 0.1667, 0.8333, 0.5328], ["N", 0.0, 0.0, 0.5328], ["N", 0.1667, 0.3333, 0.5328], ["N", 0.3333, 0.6667, 0.5328], ["N", 0.3333, 0.1667, 0.5328], ["N", 0.5, 0.5, 0.5328], ["N", 0.6667, 0.8333, 0.5328], ["N", 0.5, 0.0, 0.5328], ["N", 0.6667, 0.3333, 0.5328], ["N", 0.8333, 0.6667, 0.5328], ["N", 0.8333, 0.1667, 0.5328], ["Ga", 0.0, 0.5, 0.4908], ["Ga", 0.1667, 0.8333, 0.4908], ["Ga", 0.0, 0.0, 0.4908], ["Ga", 0.1667, 0.3333, 0.4908], ["Ga", 0.3333, 0.6667, 0.4908], ["Ga", 0.3333, 0.1667, 0.4908], ["Ga", 0.5, 0.5, 0.4908], ["Ga", 0.6667, 0.8333, 0.4908], ["Ga", 0.5, 0.0, 0.4908], ["Ga", 0.6667, 0.3333, 0.4908], ["Ga", 0.8333, 0.6667, 0.4908], ["Ga", 0.8333, 0.1667, 0.4908], ["N", 0.1667, 0.6667, 0.4771], ["N", 0.3333, 1.0, 0.4771], ["N", 0.1667, 0.1667, 0.4771], ["N", 0.3333, 0.5, 0.4771], ["N", 0.5, 0.8333, 0.4771], ["N", 0.5, 0.3333, 0.4771], ["N", 0.6667, 0.6667, 0.4771], ["N", 0.8333, 1.0, 0.4771], ["N", 0.6667, 0.1667, 0.4771], ["N", 0.8333, 0.5, 0.4771], ["N", 0.0, 0.8333, 0.4771], ["N", 1.0, 0.3333, 0.4771], ["Ga", 0.1667, 0.6667, 0.4351], ["Ga", 0.3333, 1.0, 0.4351], ["Ga", 0.1667, 0.1667, 0.4351], ["Ga", 0.3333, 0.5, 0.4351], ["Ga", 0.5, 0.8333, 0.4351], ["Ga", 0.5, 0.3333, 0.4351], ["Ga", 0.6667, 0.6667, 0.4351], ["Ga", 0.8333, 1.0, 0.4351], ["Ga", 0.6667, 0.1667, 0.4351], ["Ga", 0.8333, 0.5, 0.4351], ["Ga", 0.0, 0.8333, 0.4351], ["Ga", 1.0, 0.3333, 0.4351], ["N", 0.0, 0.5, 0.4213], ["N", 0.1667, 0.8333, 0.4213], ["N", 0.0, 0.0, 0.4213], ["N", 0.1667, 0.3333, 0.4213], ["N", 0.3333, 0.6667, 0.4213], ["N", 0.3333, 0.1667, 0.4213], ["N", 0.5, 0.5, 0.4213], ["N", 0.6667, 0.8333, 0.4213], ["N", 0.5, 0.0, 0.4213], ["N", 0.6667, 0.3333, 0.4213], ["N", 0.8333, 0.6667, 0.4213], ["N", 0.8333, 0.1667, 0.4213], ["Ga", 0.0, 0.5, 0.3793], ["Ga", 0.1667, 0.8333, 0.3793], ["Ga", 0.0, 0.0, 0.3793], ["Ga", 0.1667, 0.3333, 0.3793], ["Ga", 0.3333, 0.6667, 0.3793], ["Ga", 0.3333, 0.1667, 0.3793], ["Ga", 0.5, 0.5, 0.3793], ["Ga", 0.6667, 0.8333, 0.3793], ["Ga", 0.5, 0.0, 0.3793], ["Ga", 0.6667, 0.3333, 0.3793], ["Ga", 0.8333, 0.6667, 0.3793], ["Ga", 0.8333, 0.1667, 0.3793], ["N", 0.1667, 0.6667, 0.3656], ["N", 0.3333, 1.0, 0.3656], ["N", 0.1667, 0.1667, 0.3656], ["N", 0.3333, 0.5, 0.3656], ["N", 0.5, 0.8333, 0.3656], ["N", 0.5, 0.3333, 0.3656], ["N", 0.6667, 0.6667, 0.3656], ["N", 0.8333, 1.0, 0.3656], ["N", 0.6667, 0.1667, 0.3656], ["N", 0.8333, 0.5, 0.3656], ["N", 0.0, 0.8333, 0.3656], ["N", 1.0, 0.3333, 0.3656], ["H", 0.3333, 1.0, 0.3437], ["H", 0.1667, 0.1667, 0.3437], ["H", 0.3333, 0.5, 0.3437], ["H", 0.5, 0.8333, 0.3437], ["H", 0.6667, 0.6667, 0.3437], ["H", 0.6667, 0.1667, 0.3437], ["H", 0.8333, 0.5, 0.3437], ["H", 0.0, 0.8333, 0.3437], ["H", 1.0, 0.3333, 0.3437], ["Ga", 0.0042, 0.506, 0.0009], ["Ga", 0.1696, 0.8371, 0.0007], ["Ga", 0.0021, 0.0085, 0.0007], ["Ga", 0.1669, 0.3399, 0.0017], ["Ga", 0.3367, 0.6721, 0.9998], ["Ga", 0.335, 0.1726, 0.0009], ["Ga", 0.5003, 0.5039, 0.9985], ["Ga", 0.6709, 0.8428, 0.0022], ["Ga", 0.501, 0.0055, 0.9989], ["Ga", 0.6624, 0.334, 0.9985], ["Ga", 0.8327, 0.67, 0.0074], ["Ga", 0.8321, 0.1728, 0.9994], ["N", 0.1692, 0.6715, 0.0145], ["N", 0.3341, 0.0048, 0.0138], ["N", 0.1686, 0.1717, 0.0145], ["N", 0.3363, 0.5052, 0.014], ["N", 0.5027, 0.8407, 0.0139], ["N", 0.5014, 0.3392, 0.0136], ["N", 0.6666, 0.6717, 0.0144], ["N", 0.8365, 0.0082, 0.0145], ["N", 0.6656, 0.1716, 0.0137], ["N", 0.832, 0.5012, 0.0127], ["N", 0.0012, 0.8383, 0.0132], ["N", 0.9982, 0.3375, 0.0145], ["Ga", 0.1676, 0.6671, 0.056], ["Ga", 0.3344, 0.001, 0.0557], ["Ga", 0.1675, 0.1677, 0.0561], ["Ga", 0.3339, 0.5008, 0.0557], ["Ga", 0.4997, 0.8346, 0.0558], ["Ga", 0.5004, 0.3342, 0.0555], ["Ga", 0.6645, 0.6667, 0.0568], ["Ga", 0.834, 0.0017, 0.0561], ["Ga", 0.6664, 0.1669, 0.0554], ["Ga", 0.8328, 0.4977, 0.0562], ["Ga", 0.0022, 0.8358, 0.0565], ["Ga", 0.9995, 0.3331, 0.056], ["N", 0.0, 0.5, 0.0695], ["N", 0.1667, 0.8333, 0.0695], ["N", 0.0, 0.0, 0.0695], ["N", 0.1667, 0.3333, 0.0695], ["N", 0.3333, 0.6667, 0.0695], ["N", 0.3333, 0.1667, 0.0695], ["N", 0.5, 0.5, 0.0695], ["N", 0.6667, 0.8333, 0.0695], ["N", 0.5, 0.0, 0.0695], ["N", 0.6667, 0.3333, 0.0695], ["N", 0.8333, 0.6667, 0.0695], ["N", 0.8333, 0.1667, 0.0695], ["Ga", 0.0, 0.5, 0.1115], ["Ga", 0.1667, 0.8333, 0.1115], ["Ga", 0.0, 0.0, 0.1115], ["Ga", 0.1667, 0.3333, 0.1115], ["Ga", 0.3333, 0.6667, 0.1115], ["Ga", 0.3333, 0.1667, 0.1115], ["Ga", 0.5, 0.5, 0.1115], ["Ga", 0.6667, 0.8333, 0.1115], ["Ga", 0.5, 0.0, 0.1115], ["Ga", 0.6667, 0.3333, 0.1115], ["Ga", 0.8333, 0.6667, 0.1115], ["Ga", 0.8333, 0.1667, 0.1115], ["N", 0.1667, 0.6667, 0.1253], ["N", 0.3333, 1.0, 0.1253], ["N", 0.1667, 0.1667, 0.1253], ["N", 0.3333, 0.5, 0.1253], ["N", 0.5, 0.8333, 0.1253], ["N", 0.5, 0.3333, 0.1253], ["N", 0.6667, 0.6667, 0.1253], ["N", 0.8333, 1.0, 0.1253], ["N", 0.6667, 0.1667, 0.1253], ["N", 0.8333, 0.5, 0.1253], ["N", 0.0, 0.8333, 0.1253], ["N", 1.0, 0.3333, 0.1253], ["Ga", 0.1667, 0.6667, 0.1673], ["Ga", 0.3333, 1.0, 0.1673], ["Ga", 0.1667, 0.1667, 0.1673], ["Ga", 0.3333, 0.5, 0.1673], ["Ga", 0.5, 0.8333, 0.1673], ["Ga", 0.5, 0.3333, 0.1673], ["Ga", 0.6667, 0.6667, 0.1673], ["Ga", 0.8333, 1.0, 0.1673], ["Ga", 0.6667, 0.1667, 0.1673], ["Ga", 0.8333, 0.5, 0.1673], ["Ga", 0.0, 0.8333, 0.1673], ["Ga", 1.0, 0.3333, 0.1673], ["N", 0.0, 0.5, 0.181], ["N", 0.1667, 0.8333, 0.181], ["N", 0.0, 0.0, 0.181], ["N", 0.1667, 0.3333, 0.181], ["N", 0.3333, 0.6667, 0.181], ["N", 0.3333, 0.1667, 0.181], ["N", 0.5, 0.5, 0.181], ["N", 0.6667, 0.8333, 0.181], ["N", 0.5, 0.0, 0.181], ["N", 0.6667, 0.3333, 0.181], ["N", 0.8333, 0.6667, 0.181], ["N", 0.8333, 0.1667, 0.181], ["Ga", 0.0, 0.5, 0.223], ["Ga", 0.1667, 0.8333, 0.223], ["Ga", 0.0, 0.0, 0.223], ["Ga", 0.1667, 0.3333, 0.223], ["Ga", 0.3333, 0.6667, 0.223], ["Ga", 0.3333, 0.1667, 0.223], ["Ga", 0.5, 0.5, 0.223], ["Ga", 0.6667, 0.8333, 0.223], ["Ga", 0.5, 0.0, 0.223], ["Ga", 0.6667, 0.3333, 0.223], ["Ga", 0.8333, 0.6667, 0.223], ["Ga", 0.8333, 0.1667, 0.223], ["N", 0.1667, 0.6667, 0.2368], ["N", 0.3333, 1.0, 0.2368], ["N", 0.1667, 0.1667, 0.2368], ["N", 0.3333, 0.5, 0.2368], ["N", 0.5, 0.8333, 0.2368], ["N", 0.5, 0.3333, 0.2368], ["N", 0.6667, 0.6667, 0.2368], ["N", 0.8333, 1.0, 0.2368], ["N", 0.6667, 0.1667, 0.2368], ["N", 0.8333, 0.5, 0.2368], ["N", 0.0, 0.8333, 0.2368], ["N", 1.0, 0.3333, 0.2368], ["H", 0.3333, 1.0, 0.2587], ["H", 0.1667, 0.1667, 0.2587], ["H", 0.3333, 0.5, 0.2587], ["H", 0.5, 0.8333, 0.2587], ["H", 0.6667, 0.6667, 0.2587], ["H", 0.6667, 0.1667, 0.2587], ["H", 0.8333, 0.5, 0.2587], ["H", 0.0, 0.8333, 0.2587], ["H", 1.0, 0.3333, 0.2587], ["O", 0.525, 0.4948, 0.6416], ["N", 0.8379, 0.1446, 0.6402], ["O", 0.5594, 0.2198, 0.7311], ["Hf", 0.6084, 0.8951, 0.8755], ["O", 0.0906, 0.3622, 0.7531], ["Sc", 0.3339, 0.1687, 0.8808], ["O", 0.259, 0.6198, 0.8642], ["O", 0.7335, 0.7415, 0.781], ["Hf", 0.6654, 0.1786, 0.9324], ["O", 0.9012, 0.4906, 0.7868], ["O", 0.4991, 0.0318, 0.9593], ["N", 0.8199, 0.1779, 0.959], ["Hf", 0.5204, 0.6915, 0.9414], ["O", 0.6866, 0.8505, 0.9619], ["Hf", 0.1862, 0.187, 0.6659], ["O", 0.8367, 0.8168, 0.6886], ["Hf", 0.0147, 0.8818, 0.8883], ["O", 0.2959, 0.8407, 0.9096], ["Hf", 0.1782, 0.2007, 0.9373], ["O", 0.0079, 0.6597, 0.6895], ["Sc", 0.9242, 0.8489, 0.761], ["O", 0.4819, 0.174, 0.9105], ["N", 0.8518, 0.4099, 0.8488], ["O", 0.2575, 0.9423, 0.7503], ["O", 0.1465, 0.7903, 0.6431], ["N", 0.3534, 0.6899, 0.9597], ["O", 0.2115, 0.9631, 0.8632], ["Hf", 0.4389, 0.2304, 0.799], ["O", 0.6822, 0.4795, 0.752], ["O", 0.643, 0.3265, 0.9583], ["N", 0.124, 0.3186, 0.8651], ["N", 0.3406, 0.2533, 0.697], ["Sc", 0.1559, 0.783, 0.723], ["O", 0.9622, 0.7186, 0.741], ["Sc", 0.1418, 0.0091, 0.8245], ["Hf", 0.8411, 0.5068, 0.8843], ["Hf", 0.985, 0.3486, 0.9359], ["O", 0.371, 0.2548, 0.7616], ["O", 0.3298, 0.1796, 0.9604], ["O", 0.7928, 0.1444, 0.6944], ["Hf", 0.8385, 0.0169, 0.6699], ["O", 0.4425, 0.8789, 0.8591], ["Sc", 0.8316, 0.5616, 0.7153], ["O", 0.1607, 0.5072, 0.9159], ["O", 0.8501, 0.8737, 0.9083], ["O", 0.1872, 0.327, 0.6418], ["Hf", 0.7218, 0.3011, 0.7539], ["Hf", 0.3081, 0.859, 0.7854], ["O", 0.6796, 0.0158, 0.9116], ["Hf", 0.2826, 0.4774, 0.8872], ["Sc", 0.9773, 0.2814, 0.7149], ["Sc", 0.4939, 0.3674, 0.7255], ["O", 0.0372, 0.0585, 0.7508], ["N", 0.6323, 0.2394, 0.7995], ["Hf", 0.2208, 0.7765, 0.8655], ["Hf", 0.7577, 0.4541, 0.8158], ["O", 0.1453, 0.9451, 0.6987], ["N", 0.198, 0.7167, 0.8185], ["Hf", 0.1952, 0.6826, 0.938], ["Sc", 0.6801, 0.665, 0.6637], ["O", 0.6451, 0.491, 0.6925], ["Hf", 0.6777, 0.0614, 0.8031], ["Sc", 0.2277, 0.0954, 0.731], ["O", 0.4083, 0.5018, 0.8516], ["Sc", 0.5063, 0.3289, 0.6625], ["Sc", 0.3287, 0.0029, 0.9368], ["Hf", 0.9934, 0.1788, 0.7788], ["N", 0.0218, 0.3254, 0.8126], ["O", 0.206, 0.6639, 0.7597], ["O", 0.8368, 0.0107, 0.801], ["Sc", 0.4022, 0.7044, 0.8278], ["N", 0.3369, 0.3316, 0.9087], ["O", 0.3166, 0.0229, 0.8062], ["O", 0.3109, 0.6508, 0.6422], ["N", 0.4956, 0.8835, 0.7971], ["O", 0.0228, 0.5205, 0.9613], ["O", 0.7678, 0.6106, 0.8454], ["Hf", 0.0101, 0.8245, 0.6674], ["O", 0.3362, 0.1707, 0.6412], ["O", 0.1808, 0.8372, 0.9611], ["O", 0.4389, 0.5329, 0.7396], ["O", 0.1283, 0.4467, 0.696], ["O", 0.0167, 0.9991, 0.6446], ["O", 0.2954, 0.5297, 0.8031], ["O", 0.9971, 0.8621, 0.7999], ["O", 0.965, 0.9381, 0.8519], ["O", 0.8402, 0.6799, 0.6417], ["O", 0.6554, 0.4919, 0.8989], ["O", 0.5602, 0.4438, 0.8069], ["Sc", 0.5998, 0.6019, 0.8673], ["O", 0.0029, 0.1833, 0.9174], ["Hf", 0.926, 0.2745, 0.8511], ["Hf", 0.1575, 0.6098, 0.6676], ["N", 0.5224, 0.5227, 0.9584], ["O", 0.3388, 0.2309, 0.8396], ["O", 0.0232, 0.1418, 0.6928], ["O", 0.1495, 0.3328, 0.9624], ["O", 0.2716, 0.7086, 0.7043], ["Hf", 0.2291, 0.3509, 0.8274], ["Hf", 0.1017, 0.532, 0.7933], ["Hf", 0.8402, 0.0065, 0.936], ["O", 0.6324, 0.7788, 0.8437], ["O", 0.6539, 0.2976, 0.6429], ["O", 0.004, 0.0272, 0.9613], ["O", 0.1485, 0.1749, 0.8033], ["N", 0.8335, 0.3466, 0.9102], ["N", 0.5197, 0.6939, 0.8981], ["Hf", 0.5225, 0.3793, 0.9314], ["O", 0.983, 0.4652, 0.6441], ["N", 0.0207, 0.6973, 0.8885], ["Sc", 0.8123, 0.2831, 0.6613], ["O", 0.6848, 0.8378, 0.6453], ["Sc", 0.2642, 0.5499, 0.73], ["Sc", 0.5728, 0.5622, 0.772], ["Sc", 0.8176, 0.829, 0.8207], ["O", 0.1758, 0.0382, 0.9123], ["O", 0.797, 0.1672, 0.7657], ["O", 0.7415, 0.0839, 0.8475], ["O", 0.8621, 0.3979, 0.7214]]}, "structure_after_r2scan": {"lattice_angstrom": [[9.567, 5.524, 0.0], [-9.567, 5.524, 0.0], [0.0, 0.0, 46.582]], "sites_fractional": [["Ga", 0.9963, 0.4911, 0.6036], ["Ga", 0.1634, 0.8219, 0.6037], ["Ga", 0.0013, 0.9969, 0.6026], ["Ga", 0.1678, 0.3316, 0.603], ["Ga", 0.3289, 0.6594, 0.6036], ["Ga", 0.3316, 0.1639, 0.6018], ["Ga", 0.4993, 0.4966, 0.6021], ["Ga", 0.6694, 0.8329, 0.6045], ["Ga", 0.5012, 0.9977, 0.596], ["Ga", 0.6643, 0.3275, 0.6028], ["Ga", 0.8326, 0.6634, 0.6021], ["Ga", 0.8374, 0.1612, 0.6016], ["N", 0.1625, 0.6585, 0.5885], ["N", 0.3305, 0.9935, 0.5895], ["N", 0.1654, 0.1627, 0.5882], ["N", 0.3346, 0.4979, 0.5886], ["N", 0.4997, 0.8288, 0.5898], ["N", 0.5, 0.3291, 0.5883], ["N", 0.6661, 0.6657, 0.5888], ["N", 0.8343, 0.9927, 0.5881], ["N", 0.6681, 0.1641, 0.5877], ["N", 0.831, 0.4949, 0.5894], ["N", 0.0017, 0.8305, 0.5889], ["N", 0.0018, 0.3306, 0.5881], ["Ga", 0.1656, 0.6651, 0.5471], ["Ga", 0.331, 0.9989, 0.5465], ["Ga", 0.1658, 0.1664, 0.5468], ["Ga", 0.3332, 0.4994, 0.547], ["Ga", 0.5002, 0.8306, 0.5467], ["Ga", 0.5004, 0.3333, 0.5467], ["Ga", 0.6667, 0.6669, 0.5471], ["Ga", 0.8336, 0.9986, 0.5468], ["Ga", 0.6685, 0.1682, 0.5459], ["Ga", 0.8336, 0.4996, 0.5472], ["Ga", 0.0002, 0.8334, 0.5471], ["Ga", 0.0011, 0.3339, 0.5468], ["N", 0.0, 0.5, 0.5328], ["N", 0.1667, 0.8333, 0.5328], ["N", 0.0, 0.0, 0.5328], ["N", 0.1667, 0.3333, 0.5328], ["N", 0.3333, 0.6667, 0.5328], ["N", 0.3333, 0.1667, 0.5328], ["N", 0.5, 0.5, 0.5328], ["N", 0.6667, 0.8333, 0.5328], ["N", 0.5, 0.0, 0.5328], ["N", 0.6667, 0.3333, 0.5328], ["N", 0.8333, 0.6667, 0.5328], ["N", 0.8333, 0.1667, 0.5328], ["Ga", 0.0, 0.5, 0.4908], ["Ga", 0.1667, 0.8333, 0.4908], ["Ga", 0.0, 0.0, 0.4908], ["Ga", 0.1667, 0.3333, 0.4908], ["Ga", 0.3333, 0.6667, 0.4908], ["Ga", 0.3333, 0.1667, 0.4908], ["Ga", 0.5, 0.5, 0.4908], ["Ga", 0.6667, 0.8333, 0.4908], ["Ga", 0.5, 0.0, 0.4908], ["Ga", 0.6667, 0.3333, 0.4908], ["Ga", 0.8333, 0.6667, 0.4908], ["Ga", 0.8333, 0.1667, 0.4908], ["N", 0.1667, 0.6667, 0.4771], ["N", 0.3333, 1.0, 0.4771], ["N", 0.1667, 0.1667, 0.4771], ["N", 0.3333, 0.5, 0.4771], ["N", 0.5, 0.8333, 0.4771], ["N", 0.5, 0.3333, 0.4771], ["N", 0.6667, 0.6667, 0.4771], ["N", 0.8333, 1.0, 0.4771], ["N", 0.6667, 0.1667, 0.4771], ["N", 0.8333, 0.5, 0.4771], ["N", 0.0, 0.8333, 0.4771], ["N", 1.0, 0.3333, 0.4771], ["Ga", 0.1667, 0.6667, 0.4351], ["Ga", 0.3333, 1.0, 0.4351], ["Ga", 0.1667, 0.1667, 0.4351], ["Ga", 0.3333, 0.5, 0.4351], ["Ga", 0.5, 0.8333, 0.4351], ["Ga", 0.5, 0.3333, 0.4351], ["Ga", 0.6667, 0.6667, 0.4351], ["Ga", 0.8333, 1.0, 0.4351], ["Ga", 0.6667, 0.1667, 0.4351], ["Ga", 0.8333, 0.5, 0.4351], ["Ga", 0.0, 0.8333, 0.4351], ["Ga", 1.0, 0.3333, 0.4351], ["N", 0.0, 0.5, 0.4213], ["N", 0.1667, 0.8333, 0.4213], ["N", 0.0, 0.0, 0.4213], ["N", 0.1667, 0.3333, 0.4213], ["N", 0.3333, 0.6667, 0.4213], ["N", 0.3333, 0.1667, 0.4213], ["N", 0.5, 0.5, 0.4213], ["N", 0.6667, 0.8333, 0.4213], ["N", 0.5, 0.0, 0.4213], ["N", 0.6667, 0.3333, 0.4213], ["N", 0.8333, 0.6667, 0.4213], ["N", 0.8333, 0.1667, 0.4213], ["Ga", 0.0, 0.5, 0.3793], ["Ga", 0.1667, 0.8333, 0.3793], ["Ga", 0.0, 0.0, 0.3793], ["Ga", 0.1667, 0.3333, 0.3793], ["Ga", 0.3333, 0.6667, 0.3793], ["Ga", 0.3333, 0.1667, 0.3793], ["Ga", 0.5, 0.5, 0.3793], ["Ga", 0.6667, 0.8333, 0.3793], ["Ga", 0.5, 0.0, 0.3793], ["Ga", 0.6667, 0.3333, 0.3793], ["Ga", 0.8333, 0.6667, 0.3793], ["Ga", 0.8333, 0.1667, 0.3793], ["N", 0.1667, 0.6667, 0.3656], ["N", 0.3333, 1.0, 0.3656], ["N", 0.1667, 0.1667, 0.3656], ["N", 0.3333, 0.5, 0.3656], ["N", 0.5, 0.8333, 0.3656], ["N", 0.5, 0.3333, 0.3656], ["N", 0.6667, 0.6667, 0.3656], ["N", 0.8333, 1.0, 0.3656], ["N", 0.6667, 0.1667, 0.3656], ["N", 0.8333, 0.5, 0.3656], ["N", 0.0, 0.8333, 0.3656], ["N", 1.0, 0.3333, 0.3656], ["H", 0.3333, 1.0, 0.3437], ["H", 0.1667, 0.1667, 0.3437], ["H", 0.3333, 0.5, 0.3437], ["H", 0.5, 0.8333, 0.3437], ["H", 0.6667, 0.6667, 0.3437], ["H", 0.6667, 0.1667, 0.3437], ["H", 0.8333, 0.5, 0.3437], ["H", 0.0, 0.8333, 0.3437], ["H", 1.0, 0.3333, 0.3437], ["Ga", 0.0036, 0.5051, 0.0004], ["Ga", 0.1688, 0.836, 0.0003], ["Ga", 0.001, 0.0075, 0.0001], ["Ga", 0.1663, 0.3391, 0.001], ["Ga", 0.337, 0.6714, 0.9991], ["Ga", 0.3341, 0.1716, 0.0002], ["Ga", 0.4997, 0.5029, 0.9977], ["Ga", 0.6706, 0.8422, 0.0017], ["Ga", 0.5003, 0.0048, 0.9983], ["Ga", 0.6614, 0.3328, 0.9976], ["Ga", 0.8319, 0.6694, 0.0065], ["Ga", 0.8311, 0.172, 0.9985], ["N", 0.1691, 0.6707, 0.0143], ["N", 0.3336, 0.0042, 0.0135], ["N", 0.168, 0.171, 0.0141], ["N", 0.3358, 0.5042, 0.0137], ["N", 0.5027, 0.8405, 0.0137], ["N", 0.5008, 0.3383, 0.0133], ["N", 0.666, 0.6711, 0.0142], ["N", 0.836, 0.0075, 0.0142], ["N", 0.6649, 0.1711, 0.0134], ["N", 0.8313, 0.5005, 0.0125], ["N", 0.0007, 0.8376, 0.0132], ["N", 0.998, 0.3369, 0.0141], ["Ga", 0.1677, 0.667, 0.0557], ["Ga", 0.3344, 0.0011, 0.0554], ["Ga", 0.1674, 0.1677, 0.0557], ["Ga", 0.3338, 0.5007, 0.0553], ["Ga", 0.4997, 0.8347, 0.0554], ["Ga", 0.5003, 0.3341, 0.0551], ["Ga", 0.6643, 0.6667, 0.0564], ["Ga", 0.8339, 0.0018, 0.0557], ["Ga", 0.6662, 0.1668, 0.055], ["Ga", 0.8326, 0.4975, 0.0558], ["Ga", 0.002, 0.8357, 0.0562], ["Ga", 0.9994, 0.3329, 0.0556], ["N", 0.0, 0.5, 0.0695], ["N", 0.1667, 0.8333, 0.0695], ["N", 0.0, 0.0, 0.0695], ["N", 0.1667, 0.3333, 0.0695], ["N", 0.3333, 0.6667, 0.0695], ["N", 0.3333, 0.1667, 0.0695], ["N", 0.5, 0.5, 0.0695], ["N", 0.6667, 0.8333, 0.0695], ["N", 0.5, 0.0, 0.0695], ["N", 0.6667, 0.3333, 0.0695], ["N", 0.8333, 0.6667, 0.0695], ["N", 0.8333, 0.1667, 0.0695], ["Ga", 0.0, 0.5, 0.1115], ["Ga", 0.1667, 0.8333, 0.1115], ["Ga", 0.0, 0.0, 0.1115], ["Ga", 0.1667, 0.3333, 0.1115], ["Ga", 0.3333, 0.6667, 0.1115], ["Ga", 0.3333, 0.1667, 0.1115], ["Ga", 0.5, 0.5, 0.1115], ["Ga", 0.6667, 0.8333, 0.1115], ["Ga", 0.5, 0.0, 0.1115], ["Ga", 0.6667, 0.3333, 0.1115], ["Ga", 0.8333, 0.6667, 0.1115], ["Ga", 0.8333, 0.1667, 0.1115], ["N", 0.1667, 0.6667, 0.1253], ["N", 0.3333, 1.0, 0.1253], ["N", 0.1667, 0.1667, 0.1253], ["N", 0.3333, 0.5, 0.1253], ["N", 0.5, 0.8333, 0.1253], ["N", 0.5, 0.3333, 0.1253], ["N", 0.6667, 0.6667, 0.1253], ["N", 0.8333, 1.0, 0.1253], ["N", 0.6667, 0.1667, 0.1253], ["N", 0.8333, 0.5, 0.1253], ["N", 0.0, 0.8333, 0.1253], ["N", 1.0, 0.3333, 0.1253], ["Ga", 0.1667, 0.6667, 0.1673], ["Ga", 0.3333, 1.0, 0.1673], ["Ga", 0.1667, 0.1667, 0.1673], ["Ga", 0.3333, 0.5, 0.1673], ["Ga", 0.5, 0.8333, 0.1673], ["Ga", 0.5, 0.3333, 0.1673], ["Ga", 0.6667, 0.6667, 0.1673], ["Ga", 0.8333, 1.0, 0.1673], ["Ga", 0.6667, 0.1667, 0.1673], ["Ga", 0.8333, 0.5, 0.1673], ["Ga", 0.0, 0.8333, 0.1673], ["Ga", 1.0, 0.3333, 0.1673], ["N", 0.0, 0.5, 0.181], ["N", 0.1667, 0.8333, 0.181], ["N", 0.0, 0.0, 0.181], ["N", 0.1667, 0.3333, 0.181], ["N", 0.3333, 0.6667, 0.181], ["N", 0.3333, 0.1667, 0.181], ["N", 0.5, 0.5, 0.181], ["N", 0.6667, 0.8333, 0.181], ["N", 0.5, 0.0, 0.181], ["N", 0.6667, 0.3333, 0.181], ["N", 0.8333, 0.6667, 0.181], ["N", 0.8333, 0.1667, 0.181], ["Ga", 0.0, 0.5, 0.223], ["Ga", 0.1667, 0.8333, 0.223], ["Ga", 0.0, 0.0, 0.223], ["Ga", 0.1667, 0.3333, 0.223], ["Ga", 0.3333, 0.6667, 0.223], ["Ga", 0.3333, 0.1667, 0.223], ["Ga", 0.5, 0.5, 0.223], ["Ga", 0.6667, 0.8333, 0.223], ["Ga", 0.5, 0.0, 0.223], ["Ga", 0.6667, 0.3333, 0.223], ["Ga", 0.8333, 0.6667, 0.223], ["Ga", 0.8333, 0.1667, 0.223], ["N", 0.1667, 0.6667, 0.2368], ["N", 0.3333, 1.0, 0.2368], ["N", 0.1667, 0.1667, 0.2368], ["N", 0.3333, 0.5, 0.2368], ["N", 0.5, 0.8333, 0.2368], ["N", 0.5, 0.3333, 0.2368], ["N", 0.6667, 0.6667, 0.2368], ["N", 0.8333, 1.0, 0.2368], ["N", 0.6667, 0.1667, 0.2368], ["N", 0.8333, 0.5, 0.2368], ["N", 0.0, 0.8333, 0.2368], ["N", 1.0, 0.3333, 0.2368], ["H", 0.3333, 1.0, 0.2587], ["H", 0.1667, 0.1667, 0.2587], ["H", 0.3333, 0.5, 0.2587], ["H", 0.5, 0.8333, 0.2587], ["H", 0.6667, 0.6667, 0.2587], ["H", 0.6667, 0.1667, 0.2587], ["H", 0.8333, 0.5, 0.2587], ["H", 0.0, 0.8333, 0.2587], ["H", 1.0, 0.3333, 0.2587], ["O", 0.5224, 0.494, 0.6411], ["N", 0.8311, 0.1446, 0.6405], ["O", 0.5584, 0.2222, 0.7282], ["Hf", 0.6045, 0.894, 0.8745], ["O", 0.0874, 0.3632, 0.7528], ["Sc", 0.3298, 0.1627, 0.8802], ["O", 0.2563, 0.6164, 0.8633], ["O", 0.726, 0.7354, 0.7805], ["Hf", 0.6615, 0.1741, 0.9316], ["O", 0.8972, 0.4869, 0.7855], ["O", 0.4956, 0.0282, 0.959], ["N", 0.8177, 0.1754, 0.9583], ["Hf", 0.5213, 0.6902, 0.9407], ["O", 0.6865, 0.8484, 0.9616], ["Hf", 0.1803, 0.1841, 0.6659], ["O", 0.831, 0.818, 0.688], ["Hf", 0.0113, 0.8777, 0.8874], ["O", 0.2886, 0.8361, 0.9094], ["Hf", 0.1753, 0.1957, 0.9367], ["O", 0.0022, 0.6579, 0.6891], ["Sc", 0.9153, 0.8495, 0.7606], ["O", 0.4792, 0.1692, 0.9099], ["N", 0.8445, 0.4071, 0.8476], ["O", 0.2573, 0.9418, 0.7491], ["O", 0.1396, 0.7889, 0.6426], ["N", 0.3545, 0.6884, 0.9592], ["O", 0.206, 0.958, 0.8624], ["Hf", 0.4329, 0.2258, 0.7986], ["O", 0.677, 0.4772, 0.7514], ["O", 0.6405, 0.3238, 0.9577], ["N", 0.1188, 0.3164, 0.8645], ["N", 0.3353, 0.2548, 0.6965], ["Sc", 0.1505, 0.7809, 0.7229], ["O", 0.9562, 0.722, 0.7401], ["Sc", 0.135, 0.0051, 0.8237], ["Hf", 0.8361, 0.4995, 0.884], ["Hf", 0.9833, 0.3456, 0.9353], ["O", 0.3679, 0.2508, 0.7608], ["O", 0.3273, 0.1768, 0.9599], ["O", 0.7852, 0.1409, 0.6944], ["Hf", 0.8305, 0.0154, 0.6704], ["O", 0.4373, 0.8757, 0.8587], ["Sc", 0.8251, 0.5599, 0.7157], ["O", 0.1567, 0.5053, 0.9152], ["O", 0.8466, 0.87, 0.9076], ["O", 0.1824, 0.3245, 0.6415], ["Hf", 0.715, 0.2968, 0.7527], ["Hf", 0.3055, 0.8569, 0.7847], ["O", 0.6772, 0.0127, 0.911], ["Hf", 0.278, 0.4739, 0.8867], ["Sc", 0.9706, 0.2779, 0.7154], ["Sc", 0.4885, 0.368, 0.7252], ["O", 0.0331, 0.0585, 0.7497], ["N", 0.6275, 0.2361, 0.7977], ["Hf", 0.2148, 0.7706, 0.8639], ["Hf", 0.7537, 0.4516, 0.8144], ["O", 0.1419, 0.9465, 0.6978], ["N", 0.1969, 0.7142, 0.8175], ["Hf", 0.1942, 0.6793, 0.9379], ["Sc", 0.674, 0.6635, 0.6638], ["O", 0.6406, 0.492, 0.6919], ["Hf", 0.6742, 0.0574, 0.8017], ["Sc", 0.224, 0.0934, 0.7308], ["O", 0.4028, 0.4967, 0.8511], ["Sc", 0.5019, 0.328, 0.6627], ["Sc", 0.3239, 0.9978, 0.9362], ["Hf", 0.9886, 0.175, 0.7784], ["N", 0.0165, 0.3215, 0.8119], ["O", 0.2004, 0.6627, 0.7587], ["O", 0.8316, 0.0048, 0.7991], ["Sc", 0.3983, 0.7002, 0.8271], ["N", 0.3334, 0.3256, 0.908], ["O", 0.3091, 0.0183, 0.8052], ["O", 0.3034, 0.6489, 0.6418], ["N", 0.4931, 0.8799, 0.7957], ["O", 0.0207, 0.5175, 0.9609], ["O", 0.7624, 0.6143, 0.8425], ["Hf", 0.0045, 0.8232, 0.6675], ["O", 0.3331, 0.1716, 0.641], ["O", 0.1777, 0.8333, 0.9609], ["O", 0.4331, 0.5306, 0.739], ["O", 0.1189, 0.4427, 0.6954], ["O", 0.0138, 0.9968, 0.6438], ["O", 0.2909, 0.5256, 0.8022], ["O", 0.9915, 0.8584, 0.7989], ["O", 0.9601, 0.9331, 0.8512], ["O", 0.8347, 0.6793, 0.6414], ["O", 0.6497, 0.4854, 0.8975], ["O", 0.5527, 0.438, 0.8062], ["Sc", 0.5948, 0.598, 0.8665], ["O", 0.0005, 0.1799, 0.917], ["Hf", 0.9206, 0.2713, 0.8502], ["Hf", 0.1507, 0.6073, 0.6676], ["N", 0.5226, 0.521, 0.9577], ["O", 0.3333, 0.2257, 0.8393], ["O", 0.0159, 0.1408, 0.692], ["O", 0.1491, 0.3305, 0.9618], ["O", 0.2659, 0.706, 0.7035], ["Hf", 0.2251, 0.3471, 0.8271], ["Hf", 0.0976, 0.5275, 0.7923], ["Hf", 0.8381, 0.0034, 0.9351], ["O", 0.625, 0.7748, 0.8431], ["O", 0.6507, 0.2972, 0.6426], ["O", 0.0008, 0.023, 0.9608], ["O", 0.1449, 0.1718, 0.8024], ["N", 0.8305, 0.3408, 0.9094], ["N", 0.5157, 0.6898, 0.8975], ["Hf", 0.5196, 0.3761, 0.9305], ["O", 0.9768, 0.4639, 0.6434], ["N", 0.0144, 0.6923, 0.8867], ["Sc", 0.8082, 0.2847, 0.6623], ["O", 0.6797, 0.8357, 0.6444], ["Sc", 0.2574, 0.5468, 0.7296], ["Sc", 0.5635, 0.5576, 0.772], ["Sc", 0.8105, 0.8169, 0.8205], ["O", 0.1721, 0.0336, 0.9119], ["O", 0.7938, 0.1646, 0.7637], ["O", 0.7363, 0.0794, 0.8463], ["O", 0.8573, 0.396, 0.7201]]}, "definitions": "The barrier for holes is the channel's valence edge less the insulator's, and that for electrons is the insulator's conduction edge less the channel's. By our own rule, the glass's valence edge passes over one filled level for every 20 anions, which in oxides usually puts it 0.2 to 0.7 eV under the highest, and with nitrogen can put it further. Its conduction edge passes over up to as many empty levels that are spread over fewer than ten atoms.", "run_times": ["r²SCAN and HSE06 on the channel's crystal (4 atoms): 11 s on 16 vCPUs (Intel Xeon).", "melt, quench and vibrations of the glass with PET-MAD, 6 runs (105 atoms): 1,985 to 2,296 s each on 4 vCPUs (AMD EPYC).", "r²SCAN relaxation of the glass in the DFT code, 6 runs (105 atoms): 165 to 854 s each on 16 vCPUs (AMD EPYC, Intel Xeon).", "levels of the glass in the DFT code, once with HSE06 and twice with dielectric-dependent PBE0, 6 runs (105 atoms): 443 to 799 s each on 16 vCPUs (AMD EPYC, Intel Xeon).", "melt and quench of the insulator on the channel with PET-MAD, 10 runs (287 atoms): 928 to 1,371 s each on 16 vCPUs (AMD EPYC, Intel Xeon).", "r²SCAN relaxation of the stack in the DFT code, 10 runs (377 atoms): 457 to 1,034 s each on 16 vCPUs (AMD EPYC, Intel Xeon)."]}